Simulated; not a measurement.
{"material": "amorphous C₄₁N₃₀Si₂₉ at 2.181 g/cm³", "family": "covalent amorphous films", "design": {"base": "C", "second": "N", "second_percent": 30, "third": "Si", "third_percent": 29, "fourth": null, "fourth_percent": 0, "packing": 71}, "nominal_atomic_percent": {"C": 41.0, "N": 30.0, "Si": 29.0}, "method": "One cell of this glass, which learned potentials quenched from the melt and DFT then relaxed. One cell's values scatter about the glass's. Springs hindered gas molecules from forming while it was hot, and where there is Si they also hinder any O from bonding to C or H. The density is an input. So fast a quench leaves far more dangling bonds than a real film has, and the composition may really crystallise or unmix. VASP then calculated the cells in r²SCAN+rVV10 at one k-point, without spin. A cell counts as relaxed if no force is over 0.15 eV/Å. A learned potential proposes how the ions follow a strain or a field, and directions in which it slides are pinned. That can leave one cell's modulus a fifth too high. The moduli are Voigt's averages, an upper bound. Neighbours are counted within 0.4 Å of the sum of their covalent radii but not across four-membered rings, and their means are over the atoms other than hydrogen. The mean bond length averages each kind of bond's median, and leaves out bonds to hydrogen. The formation energy is from the elements' crystals and molecules, whose runs had their own cutoff and k-meshes, with no correction. The electrons' responses are plain r²SCAN's. The spectrum is of independent electrons on a finer mesh, with the empty bands raised by HSE06's shift. The index is at 633 nm, from ε∞ in a finite field, with that spectrum's dispersion. A defect's absorption can pull a cell's index below √ε∞.", "check_against_measurements": {"summary": "Against measurements on deposited films, at their measured densities, this method's mean error, and its root-mean-square error in a change, were: Young's modulus 15% high and 31% (9 cases, and 4 with no value); index 31% high and 76% (10 cases, and 7 with no value); dielectric constant κ 4% low and 23% (13 cases, and 1 with no value). Over amorphous materials of all sorts, they were 1% high and 2% for 50 bond lengths, and 1% high and 13% for 53 coordination numbers. The index did no better than predicting no change. No formation energy or thermal conductivity was compared.", "properties": {"Young's modulus": {"bar": "missed, with an error in a change of 31%, against a bar of 22% and 143% for predicting no change", "least_change_taken_as_resolved": "37%"}, "dielectric constant κ": {"bar": "missed, with an error in a change of 23%, against a bar of 15% and 40% for predicting no change", "least_change_taken_as_resolved": "27%"}, "mean bond length": {"bar": "missed, with an error in a change of 2.7% among films, against a bar of 2% and 22% for predicting no change", "least_change_taken_as_resolved": "4%"}, "mean coordination number": {"bar": "missed, with an error in a change of 13% (15% among films), against a bar of 10% and 69% for predicting no change", "least_change_taken_as_resolved": "17%"}}, "failed": {"refractive index": "an error in a change of 76%, against a bar of 3.5% and 18% for predicting no change"}}, "atoms_in_the_cell": {"C": 41, "N": 30, "Si": 29}, "density_g_per_cm3": 2.181, "youngs_modulus_gpa": 137.291, "mean_coordination": 3.16, "mean_bond_length_angstrom": 1.697, "formation_energy_ev_per_atom": -0.057, "pressure_gpa": -4.081, "bulk_modulus_gpa": 97.143, "shear_modulus_gpa": 54.289, "hse06_gap_between_levels_at_gamma_ev": 0.565, "failures": ["It gave no response to a field. Its gap in r²SCAN is under 0.25 eV, which is too narrow for a finite field."], "structure_from_the_learned_potential": {"cubic_cell_side_angstrom": 10.956, "positions_angstrom": {"C": [[2.3, 2.196, 7.018], [9.034, 7.763, 5.357], [7.4, 1.12, 7.623], [7.847, 0.66, 6.378], [6.161, 5.48, 10.283], [4.463, 2.752, 8.462], [5.497, 4.363, 6.681], [3.181, 10.06, 5.675], [9.934, 6.951, 6.025], [7.151, 3.782, 3.649], [4.92, 4.817, 10.623], [4.099, 3.952, 3.615], [3.798, 5.572, 0.09], [7.79, 7.023, 0.751], [4.632, 3.165, 2.661], [0.543, 10.76, 3.447], [4.03, 6.976, 0.242], [6.939, 4.819, 9.299], [8.397, 0.484, 5.303], [6.875, 0.478, 8.673], [1.706, 0.851, 6.754], [10.295, 0.076, 3.842], [7.004, 2.677, 2.778], [5.018, 3.484, 7.486], [9.681, 7.374, 2.045], [0.693, 0.327, 7.506], [3.15, 2.276, 8.189], [8.482, 7.692, 2.819], [9.679, 2.232, 1.955], [2.425, 0.183, 5.633], [9.019, 0.455, 4.044], [5.832, 2.657, 2.042], [5.364, 1.911, 0.75], [10.383, 1.966, 0.961], [7.164, 4.846, 4.267], [6.507, 6.671, 0.032], [1.224, 1.868, 9.876], [8.204, 7.596, 4.19], [9.248, 6.813, 0.771], [5.372, 7.361, 0.465], [2.258, 2.029, 9.153]], "N": [[2.304, 9.187, 1.466], [3.26, 0.568, 2.713], [2.233, 2.873, 1.474], [5.32, 10.094, 1.251], [2.546, 8.998, 9.53], [9.795, 2.655, 8.52], [0.137, 4.139, 6.238], [7.402, 7.683, 1.938], [10.749, 8.064, 9.06], [6.402, 0.123, 9.711], [8.38, 4.123, 7.153], [1.692, 2.667, 4.246], [6.949, 3.439, 9.385], [0.369, 9.941, 7.643], [10.409, 5.538, 8.676], [1.49, 7.273, 7.308], [0.586, 4.529, 0.047], [7.017, 6.74, 6.661], [8.354, 8.997, 8.15], [1.279, 6.87, 0.066], [4.565, 8.672, 3.034], [2.31, 7.327, 4.389], [7.926, 0.41, 1.081], [10.436, 9.875, 1.005], [9.749, 0.058, 9.593], [5.011, 6.547, 4.772], [2.758, 4.953, 5.808], [3.918, 9.102, 5.621], [0.037, 7.7, 2.568], [1.747, 5.309, 2.446]], "Si": [[0.622, 9.362, 2.049], [1.744, 3.488, 5.866], [6.291, 0.304, 0.49], [4.399, 4.947, 5.18], [8.1, 8.041, 6.893], [3.677, 1.941, 1.703], [5.771, 8.494, 1.801], [9.878, 9.52, 8.656], [3.734, 9.948, 2.116], [2.48, 8.14, 10.954], [0.879, 2.896, 0.366], [1.854, 6.47, 5.844], [8.247, 1.341, 2.562], [10.775, 6.934, 7.743], [1.402, 8.673, 8.422], [2.315, 3.783, 3.019], [9.573, 0.114, 0.37], [1.947, 5.411, 0.673], [2.006, 0.902, 3.968], [8.086, 2.738, 8.163], [7.075, 5.204, 7.424], [6.77, 6.524, 4.889], [10.751, 6.109, 10.424], [5.338, 3.054, 10.15], [3.954, 7.853, 4.382], [10.741, 1.265, 8.848], [10.07, 4.149, 7.667], [1.063, 6.562, 3.387], [10.761, 5.551, 5.128]]}}, "structure_relaxed_by_dft": {"cubic_cell_side_angstrom": 10.956, "positions_angstrom": {"C": [[2.249, 2.168, 7.023], [9.042, 7.743, 5.382], [7.37, 1.061, 7.608], [7.838, 0.558, 6.385], [6.241, 5.505, 10.278], [4.275, 2.806, 8.525], [5.411, 4.361, 6.711], [3.201, 10.109, 5.672], [9.961, 6.926, 6.002], [7.187, 3.711, 3.641], [4.976, 4.871, 10.639], [4.142, 3.994, 3.608], [3.874, 5.651, 0.077], [7.825, 7.038, 0.751], [4.691, 3.274, 2.606], [0.55, 10.783, 3.431], [4.107, 7.07, 0.227], [6.99, 4.836, 9.295], [8.38, 0.37, 5.308], [6.758, 0.463, 8.628], [1.62, 0.821, 6.761], [10.291, 0.058, 3.833], [7.042, 2.602, 2.758], [4.855, 3.566, 7.538], [9.705, 7.387, 2.056], [0.648, 0.285, 7.551], [3.051, 2.194, 8.2], [8.495, 7.696, 2.837], [9.633, 1.928, 1.771], [2.385, 0.192, 5.639], [9.001, 0.365, 4.041], [5.882, 2.709, 2.006], [5.37, 1.947, 0.722], [10.455, 2.498, 1.093], [7.152, 4.796, 4.235], [6.584, 6.685, 0.039], [1.214, 1.748, 10.019], [8.202, 7.592, 4.202], [9.297, 6.847, 0.776], [5.441, 7.421, 0.439], [2.214, 1.787, 9.238]], "N": [[2.305, 9.254, 1.483], [3.295, 0.624, 2.748], [2.297, 2.921, 1.458], [5.248, 10.117, 1.235], [2.571, 9.069, 9.517], [9.787, 2.616, 8.541], [0.14, 4.141, 6.239], [7.423, 7.728, 1.945], [10.779, 7.962, 9.117], [6.2, 0.164, 9.649], [8.358, 4.044, 7.133], [1.689, 2.702, 4.228], [6.885, 3.394, 9.338], [0.343, 9.878, 7.697], [10.387, 5.516, 8.651], [1.504, 7.261, 7.312], [0.773, 4.652, 10.838], [7.053, 6.66, 6.662], [8.367, 8.904, 8.216], [1.343, 6.985, 0.091], [4.584, 8.694, 3.04], [2.335, 7.356, 4.387], [7.807, 0.25, 1.041], [10.388, 9.821, 1.065], [9.697, 10.948, 9.626], [5.029, 6.576, 4.809], [2.73, 4.958, 5.774], [4.003, 9.198, 5.587], [0.059, 7.704, 2.594], [1.82, 5.341, 2.415]], "Si": [[0.638, 9.362, 2.094], [1.736, 3.476, 5.857], [6.175, 0.303, 0.413], [4.379, 4.979, 5.166], [8.115, 7.979, 6.931], [3.71, 1.976, 1.709], [5.788, 8.537, 1.798], [9.883, 9.435, 8.688], [3.734, 9.99, 2.15], [2.542, 8.236, 0.006], [0.982, 3.065, 0.344], [1.829, 6.48, 5.826], [8.228, 1.172, 2.526], [10.787, 6.882, 7.711], [1.421, 8.646, 8.442], [2.365, 3.81, 3.021], [9.367, 10.797, 0.35], [2.049, 5.528, 0.642], [1.993, 0.95, 3.965], [8.052, 2.686, 8.187], [7.085, 5.151, 7.464], [6.786, 6.498, 4.883], [10.813, 6.281, 10.353], [5.297, 3.1, 10.132], [3.981, 7.892, 4.409], [10.703, 1.222, 8.906], [10.052, 4.117, 7.659], [1.105, 6.567, 3.376], [10.727, 5.493, 5.066]]}}, "run_times": ["melt and quenches on learned NEPs in LAMMPS, and an anneal on PET-MAD-S 1.6, 6 runs (100 atoms): 3,626 to 5,332 s each on 4 vCPUs (AMD EPYC).", "r²SCAN+rVV10 relaxation in VASP, 5 runs (100 atoms): 300 to 1,509 s each on 16 vCPUs (AMD EPYC, Intel Xeon).", "r²SCAN response to a field in VASP, with no result, 2 runs: 53 to 62 s each on 16 vCPUs (AMD EPYC, Intel Xeon).", "r²SCAN+rVV10 elastic constants in VASP, 5 runs (100 atoms): 916 to 1,699 s each on 16 vCPUs (AMD EPYC).", "HSE06 levels in VASP, 3 runs (100 atoms): 74 to 474 s each on 16 vCPUs (AMD EPYC, Intel Xeon).", "r²SCAN optical spectrum in VASP, 3 runs (100 atoms): 425 to 655 s each on 16 vCPUs (AMD EPYC).", "r²SCAN response to a field in VASP (100 atoms): 2,071 s on 16 vCPUs (AMD EPYC).", "r²SCAN response to a field in VASP (again, by damped steps, as the Born charges had missed their sum rule) (100 atoms): 4,041 s on 16 vCPUs (Intel Xeon).", "r²SCAN+rVV10 force constants in VASP (100 atoms): 652 s on 16 vCPUs (AMD EPYC)."]}